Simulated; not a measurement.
{"formula": "Ag3IrF8", "space_group": "C2", "property": "magnetic moments under pressure", "method": {"name": "r²SCAN, from cells of slightly less and more volume with the shape and atoms relaxed, at 0 K", "program": "dft", "known_error": "In our tests of r²SCAN on three strongly magnetic metals, the net moment's fall with pressure was within 12% of the measured one in two of them, but three times too small in YFe₂, and in 29 crystals whose d ln m/d ln V was 1 or more, another meta-GGA found no magnetic order in half, and typically differed by a factor of two in the rest."}, "notes": ["The values leave out spin–orbit coupling.", "The remaining notes are on the crystal's structure and ground state.", "Without a U, r²SCAN can turn an insulating oxide or halide with moments into a metal.", "The magnetic orders were compared without spin–orbit coupling, which is strong on Ir, and can change which is lowest.", "r²SCAN can give a metal moments that are too large, or that the real one lacks, and can choose the wrong order."], "caution": "Some of these results are doubtful; see the notes after them.", "structure": {"cell": {"a": 8.714, "b": 14.395, "c": 6.881, "beta": 124.66}, "sites": [["Ag", "2a", 0, 0, 0], ["Ag", "2a", 0, 0.4959, 0], ["Ag", "2b", 0, 0.3753, 0.5], ["Ag", "2b", 0, 0.8731, 0.5], ["Ag", "4c", 0.1772, 0.1014, 0.5059], ["Ir", "2a", 0, 0.247, 0], ["Ir", "2a", 0, 0.7545, 0], ["F", "4c", 0.0138, 0.2466, 0.2963], ["F", "4c", 0.0431, 0.7503, 0.3075], ["F", "4c", 0.0646, 0.9988, 0.7464], ["F", "4c", 0.0948, 0.4849, 0.366], ["F", "4c", 0.1755, 0.6539, 0.1105], ["F", "4c", 0.1772, 0.855, 0.123], ["F", "4c", 0.1794, 0.1482, 0.151], ["F", "4c", 0.1808, 0.3445, 0.1447]], "relaxed_in": "r²SCAN", "starting_structure": "a calculated one from the Alexandria database"}, "values": {"log_moment_slope_with_log_volume": 0.22, "hydrostatic_bulk_modulus_GPa": 28.1}, "ground_state": {"method": "r²SCAN", "program": "dft", "energy_above_hull_meV_per_atom": 30, "magnetic_order": "ferrimagnetic", "kind_of_order_is_decided_in_this_method": false}, "notes_on_the_results": {"notes": ["With 2% less and more volume (steps of 0.02 in ln V), and the shape and atoms relaxed, in the same magnetic order, the pressure changes by +0.61 and −0.51 GPa, which is a bulk modulus of 28.1 GPa. Each 1% of volume changes a by 0.83%, b by 0.15% and c by 0.12%, and the angles too.", "The integral of the spin density's size, which is 0.15 μB per atom, changes by −0.52% when squeezed and by +0.36% when stretched, so d ln m/d ln V is 0.22. The net moment changes by −0.008 and +0.010 μB per formula unit.", "Its elastic constants didn't settle whether the structure is mechanically stable, and these results are for it with its symmetry kept.", "The remaining notes are on the crystal's structure and ground state.", "The crystal's relaxation began in space group C222 with 12 atoms in the primitive cell, and didn't keep that symmetry.", "The magnetic order is undecided, since the lowest states are too close to rank with confidence.", "Against the structure on which the magnetic orders were first compared, the lowest one's relaxation strains the crystal by up to 17.3% and shifts atoms by up to 1.16 Å.", "Relaxed from the crystal's structure, a start with parallel spins ends as low or lower, so the magnetic order is in doubt."]}, "run_times": {"this_property": ["r²SCAN relaxation in a fixed cell, 9 runs (24 atoms, 288 k-points, spin-polarised): from 3.4 min (3 steps) to 6.1 min (7 steps) on 16 vCPUs (AMD EPYC), summing to 40 min."]}}